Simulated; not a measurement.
{"formula": "AgGe2AsS6", "space_group": "C2/c", "property": "band gap under pressure", "method": {"name": "r²SCAN, from cells of slightly less and more volume with the shape and atoms relaxed, at 0 K", "program": "dft", "known_error": "In our tests of r²SCAN on nine mostly stiff crystals without moments, the gap's dE/d ln V was on average 1.0 eV from the measured one and its dE/dP 7 meV per GPa, though a soft crystal's error per GPa can be many times that."}, "notes": ["The remaining notes are on the crystal's structure and ground state.", "r²SCAN puts Cu's and Ag's filled d levels too high, so such a compound's gap is typically 0.6 to 1.1 eV too narrow, and can close."], "caution": "Some of these results are doubtful; see the notes after them.", "values": {"gap_slope_with_pressure_meV_per_GPa": 36.2, "gap_slope_with_log_volume_eV": -1.15, "least_direct_gap_slope_with_log_volume_eV": -0.02, "hydrostatic_bulk_modulus_GPa": 31.7}, "structure": {"cell": {"a": 12.806, "b": 10.756, "c": 6.914, "beta": 109.82}, "sites": [["Ag", "4e", 0, 0.2194, 0.25], ["Ge", "8f", 0.2202, 0.4074, 0.1926], ["As", "4e", 0, 0.7635, 0.25], ["S", "8f", 0.098, 0.0955, 0.6267], ["S", "8f", 0.1441, 0.4513, 0.4417], ["S", "8f", 0.1514, 0.2178, 0.111]], "relaxed_in": "r²SCAN", "starting_structure": "a calculated one from the Alexandria database"}, "ground_state": {"method": "r²SCAN", "program": "dft", "energy_above_hull_meV_per_atom": 88, "band_gap_eV": 1.3, "magnetic_order": "none"}, "notes_on_the_results": {"notes": ["With 2% less and more volume (steps of 0.02 in ln V), and the shape and atoms relaxed, the pressure changes by +0.68 and −0.59 GPa, which is a bulk modulus of 31.7 GPa. Each 1% of volume changes a by 0.34%, b by 0.51% and c by 0.22%, and the angles too.", "The r²SCAN gap changes by +21 meV when squeezed and by −25 meV when stretched, so dE/d ln V is −1.15 eV and dE/dP is 36.2 meV per GPa.", "The least direct gap changes by 0 meV when squeezed and by −1 meV when stretched, so its dE/d ln V is −0.02 eV and its dE/dP is 0.6 meV per GPa.", "A slope of under 1 eV in the volume is within the method's error, so even its sign is unsure."]}, "run_times": {"this_property": ["r²SCAN relaxation in a fixed cell, 7 runs (20 atoms, 108 k-points): from 12 s (4 steps) to 73 s (8 steps) on 16 vCPUs, summing to 5.2 min.", "r²SCAN single point with band energies, 3 runs (20 atoms, 30 k-points): from 12 s (bands at 30 k-points) to 16 s (bands at 51 k-points) on 16 vCPUs (Intel Xeon), summing to 41 s.", "Together these used 94 vCPU-minutes."]}}